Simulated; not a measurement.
{"formula": "BeRe2O8", "space_group": "P-3m1", "property": "effective masses", "method": {"name": "r²SCAN+rVV10 without spin–orbit coupling or phonons, as the bare bands' conductivity masses, averaged over each edge's carriers at 300 K", "program": "The DFT code and BoltzTraP2 26.3.1"}, "notes": ["A carrier's mass is the harmonic mean over directions.", "The distance to the next band is the least at one k-point, among the states within 0.1 eV of the edge.", "Values are capped at 50 mₑ. A heavier mass is only rough, and the interpolation's noise can make it far too light.", "Coordinates of k are in the reciprocal axes of the conventional cell.", "The remaining notes are on the crystal's structure and ground state.", "The gap in r²SCAN+rVV10 is typically 20 to 30% too narrow, by our tests."], "caution": "Some of these results are doubtful; see the notes after them.", "structure": {"cell": {"a": 5.363, "c": 5.99}, "sites": [["Be", "1a", 0, 0, 0], ["Re", "2d", "1/3", "2/3", 0.2736], ["O", "2d", "1/3", "2/3", 0.5601], ["O", "6i", 0.1583, 0.8417, 0.1767]], "relaxed_in": "r²SCAN+rVV10", "starting_structure": "a calculated one, made by putting other elements into a structure from the Materials Project or the Crystallography Open Database and relaxing it with the learned potential PET-OMat"}, "values": {"electron_mass_mₑ": 4.1, "electron_masses_by_direction_mₑ": {"in the ab plane": 3.8, "along c": 4.6}, "electron_density_of_states_mass_mₑ": 11, "effective_density_of_conduction_states_at_300_K_per_cm3": 9.3e+20, "conduction_bottom_at": "near k = (0.25, 0, 0.33)", "distance_to_the_next_conduction_band_eV": 0.0, "hole_mass_mₑ": 3.5, "hole_masses_by_direction_mₑ": {"in the ab plane": 2.3, "along c": "over 50"}, "hole_density_of_states_mass_mₑ": 5.3, "effective_density_of_valence_states_at_300_K_per_cm3": 3.1e+20, "valence_top_at": "Γ", "distance_to_the_next_valence_band_eV": 0.04}, "ground_state": {"method": "r²SCAN+rVV10", "program": "dft", "energy_above_hull_meV_per_atom": 35, "magnetic_order": "none"}, "notes_on_the_results": {"notes": ["Holes, whose edge lies at Γ: 2.34 mₑ in the ab plane and 70 along c, with a harmonic mean of 3.45. Their density-of-states mass, with all bands and valleys, is 5.33 mₑ. At the edge's own wavevector, the next band lies 0.13 eV lower. Among the states within 0.1 eV of the edge, that vertical distance falls to about 0.04 eV."], "on_the_method": {"known_error": "We have no test on bands as narrow as its electrons' and holes', whose masses depend strongly on the functional, and whose real carriers often hop as small polarons."}}, "run_times": {"this_property": ["r²SCAN+rVV10 single point with band energies, 3 runs (11 atoms, 72 k-points): from 4 s (bands at 1 k-point) to 9 s (bands at 36 k-points) on 4 vCPUs, summing to 20 s.", "r²SCAN+rVV10 single point with band energies, 3 runs (11 atoms, 72 k-points): from 5 s to 9 s (both of those: bands at 320 k-points) on 16 vCPUs, summing to 21 s.", "BoltzTraP2, band interpolation and Boltzmann transport (11 atoms, 9 bands, 342 irreducible k-points): 9 s on 4 vCPUs (AMD EPYC).", "Together these used 7.5 vCPU-minutes."]}}